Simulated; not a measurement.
{"formula": "KDyS2", "space_group": "R-3m", "property": "orbital make-up of the electronic states", "method": {"name": "r²SCAN+rVV10, with Löwdin's projections of the states", "program": "our DFT code", "known_error": "In our tests on 61 crystals, our DFT code and VASP agreed within 0.05 eV on a centre and 1 point on a share nine times in ten, but another choice of orbitals often changes a share by 10 to 60% of itself, and typically moves a centre by 0.1 eV, or by 0.3 for an early metal's d and 0.7 for a metal's p."}, "notes": ["Our DFT code projects the states on free atoms' orbitals, made orthogonal by Löwdin's method, and our own script averages over energy, so counts and shares are approximate.", "A shell's centre is the mean energy of the middle 80% of its filled states, over all its element's atoms, and its marks are the means around their 10% and 90% points. Its count includes its share of the bonds, so a formally empty shell has one too.", "Energies are from the valence-band top, and states are counted down to −17 eV. A shell may have gaps between its marks, so its centre is a mean and needn't be a level. Weight in a distant band can pull a mark far out, and the centre too.", "The shares of the highest filled and the lowest empty state are means over any states that are degenerate with them. Those within 0.3 eV can differ, since a flatter band nearby can outweigh that state.", "The rest of the states lies in shells that aren't named, such as most elements' outer s, or in no orbital, as between the atoms. Most metals' empty p shells aren't projected on, so their neighbours' counts and shares take in part of that weight.", "The d shell of Dy is wide enough to take in part of the neighbours' states, so its weight in the filled states can be too high.", "The remaining notes are on the crystal's structure and ground state.", "Dy is calculated as trivalent, with its 4f electrons held in the core, so their moment and levels are left out. Its PAW file is pslibrary's, regenerated with an added f projector that was set by agreement with VASP.", "The gap in r²SCAN+rVV10 is usually too narrow, but the 4f levels that are left out, above all Pr's and Tb's, can really lie inside a wide gap, and make the real one narrower still."], "caution": "The crystal's structure or ground state is in some doubt; see the notes after the results.", "structure": {"cell": {"a": 4.016, "c": 21.791}, "sites": [["K", "3a", 0, 0, 0], ["Dy", "3b", 0, 0, 0.5], ["S", "6c", 0, 0, 0.2347]], "relaxed_in": "r²SCAN+rVV10", "starting_structure": "a measured one from the Crystallography Open Database"}, "values": {"filled_shells": {"K 3p": {"electrons_per_atom": 6.0, "centre_eV": -12.73, "lower_mark_eV": -12.9, "upper_mark_eV": -12.4}, "Dy 5d": {"electrons_per_atom": 1.8, "centre_eV": null, "lower_mark_eV": null, "upper_mark_eV": -1.2}, "S 3p": {"electrons_per_atom": 4.9, "centre_eV": -1.47, "lower_mark_eV": -2.6, "upper_mark_eV": -0.5}}, "shares_within_0.3_eV_of_the_valence_band_top_percent": {"S 3p": 96, "Dy 5d": 2, "the rest": 2}, "shares_within_0.3_eV_of_the_conduction_band_bottom_percent": {"Dy 5d": 73, "S 3p": 8, "the rest": 18}, "shares_of_the_highest_filled_state_percent": {"S 3p": 99, "the rest": 1}, "shares_of_the_lowest_empty_state_percent": {"Dy 5d": 74, "S 3p": 7, "the rest": 19}}, "ground_state": {"method": "r²SCAN+rVV10", "program": "our DFT code", "energy_above_hull_meV_per_atom": 0, "magnetic_order_without_4f_moments": "none"}, "notes_on_the_results": {"notes": ["Part of Dy 5d lies far down, among the s bands, which pull its lower mark down to −11.1 eV, and can pull its centre too, which comes out at −2.91 eV, so neither is given as a value.", "The highest energy at which K 3p holds most of the states is −12.57 eV, and the next band begins 0.65 eV above that.", "The remaining notes are on the crystal's structure and ground state.", "Learned potentials relaxed some other structures of this formula and put them higher, and DFT didn't calculate them, so one may still be lower."]}, "run_times": {"this_property": ["Our DFT code, r²SCAN+rVV10 single point with density of states (4 atoms, 7×7×7 k-mesh, 16×16×16 k-mesh for the density of states): 10 s on 16 vCPUs (AMD EPYC)."]}}